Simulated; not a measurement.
{"formula": "B", "space_group": "Pnnm", "property": "Seebeck coefficient against doping and temperature", "of": {"carriers": "holes"}, "method": {"name": "Boltzmann equation at a constant relaxation time, on HSE06's bands with spin–orbit coupling", "program": "The DFT code and BoltzTraP2 26.3.1", "known_error": "In our only tests with gaps over 1 eV in r²SCAN, on three oxides and TiCoSb, whose gaps reach 2.2 eV, it fell short of all 14 measured coefficients, typically by a third. Our tests had bands that were fitted to HSE06's levels at fewer k-points."}, "notes": ["Each mass is that of one parabolic band with as many holes and the same conductivity or Seebeck coefficient.", "The values without an axis are for grains of all orientations side by side.", "While one sign of carrier conducts, the coefficient depends on how the relaxation time changes with energy, and not on its length. The second set of values has scattering in proportion to the density of states, which in doped crystals missed measurements by more, nearly always falling short, and sometimes had the wrong sign.", "Doping only moves the Fermi level in the static crystal's bands, which is crude at 10²¹ per cm³. Phonon drag and polarons are left out, and whether the crystal can be so doped or so heated isn't calculated.", "The remaining notes are on the crystal's structure and ground state.", "A real form can lie above another if it is made at high pressure or temperature. DFT can also misrank two forms, as r²SCAN puts rutile above anatase, and hcp Co above bcc.", "The gap in r²SCAN is typically 20 to 30% too narrow, by our tests."], "caution": "Some of these results are doubtful; see the notes after them.", "structure": {"cell": {"a": 5.032, "b": 5.6, "c": 6.935}, "sites": [["B", "4g", 0.1479, 0.2292, 0], ["B", "4g", 0.3302, 0.9807, 0], ["B", "4g", 0.3357, 0.4924, 0], ["B", "8h", 0.1531, 0.4072, 0.2081], ["B", "8h", 0.1606, 0.7192, 0.1253]], "relaxed_in": "r²SCAN", "starting_structure": "a calculated one from the Materials Project"}, "values": {"net_doping_per_cm3": [1e+18, 1e+19, 1e+20, 1e+21], "seebeck_coefficient_microvolt_per_K": {"300 K": [574, 377, 186, 61], "600 K": [668, 470, 276, 121], "900 K": [731, 533, 338, 163]}, "seebeck_coefficient_with_scattering_by_density_of_states_microvolt_per_K": {"300 K": [535, 338, 148, 8], "600 K": [610, 412, 217, 62], "900 K": [666, 468, 273, 107]}, "seebeck_coefficient_by_axis_microvolt_per_K": {"a": {"300 K": [562, 364, 173, 67], "600 K": [660, 462, 269, 122], "900 K": [727, 529, 334, 163]}, "b": {"300 K": [586, 388, 201, 78], "600 K": [693, 495, 302, 140], "900 K": [758, 560, 364, 184]}, "c": {"300 K": [576, 378, 187, 57], "600 K": [666, 468, 274, 117], "900 K": [727, 529, 333, 159]}}, "conductivity_over_relaxation_time_1e18_per_ohm_m_s": {"300 K": [0.05, 0.5, 4.9, 36], "600 K": [0.043, 0.43, 4.2, 35], "900 K": [0.038, 0.38, 3.7, 34]}, "conductivity_over_relaxation_time_by_axis_1e18_per_ohm_m_s": {"a": {"300 K": [0.028, 0.28, 2.6, 17], "600 K": [0.022, 0.22, 2.1, 17], "900 K": [0.019, 0.19, 1.9, 16]}, "b": {"300 K": [0.015, 0.15, 1.5, 15], "600 K": [0.015, 0.15, 1.5, 15], "900 K": [0.015, 0.15, 1.5, 15]}, "c": {"300 K": [0.11, 1.1, 10, 76], "600 K": [0.092, 0.92, 9.0, 73], "900 K": [0.08, 0.8, 7.9, 69]}}, "fermi_level_below_the_valence_band_top_eV": {"300 K": [-0.11, -0.05, 0.02, 0.16], "600 K": [-0.28, -0.16, -0.03, 0.14], "900 K": [-0.47, -0.29, -0.11, 0.11]}, "conductivity_mass_in_electron_masses": {"300 K": [0.57, 0.57, 0.58, 0.78], "600 K": [0.65, 0.66, 0.67, 0.8], "900 K": [0.74, 0.74, 0.75, 0.84]}, "seebeck_mass_in_electron_masses": {"300 K": [1.9, 1.9, 1.8, 2.1], "600 K": [1.9, 1.9, 2.0, 2.3], "900 K": [2.1, 2.1, 2.1, 2.3]}, "highest_power_factor_over_relaxation_time_1e10_W_per_m_K2_s": {"300 K": 17, "600 K": 51, "900 K": 89}, "doping_at_that_power_factor_per_cm3": {"300 K": 2e+20, "600 K": 1e+21, "900 K": 1e+21}, "seebeck_coefficient_at_that_power_factor_microvolt_per_K": {"300 K": 154, "600 K": 121, "900 K": 163}, "gap_of_these_bands_eV": 2.21}, "ground_state": {"method": "r²SCAN", "program": "dft", "energy_above_hull_meV_per_atom": 29, "magnetic_order": "none"}, "notes_on_the_results": {"notes": ["HSE06's levels were calculated at every k-point. A rough fit to them, from r²SCAN's bands, served only to choose the first of those k-points.", "The bands have a gap of 2.21 eV, against a gap of 1.62 eV in r²SCAN with spin–orbit coupling.", "Within 0.3 eV of their top, the valence bands have maxima at a point near k = (0, 0.15, 0.37) (2 valleys), at the zone-boundary point k = (0.5, 0, 0.5) (one valley, shared by 2 bands, 0.20 eV lower) and at a point near k = (0, 0, 0.2) (2 valleys, 0.29 eV lower). Here k is in the reciprocal axes of the conventional cell. Valleys with a barrier of under 15 meV between them count as one. Where two bands cross, the interpolation can make the crossing look like a valley.", "The sums count the calculated bands' states within 1.2 eV of the band edges, with BoltzTraP2's limit on the Fermi function's argument (fd._FD_XMAX) set to 60. For the second set, our script finds the mean squared velocity at each energy in bins of 0.005 meV, on up to eight randomly shifted k-meshes.", "BoltzTraP2 interpolated the bands from 476 k-points that symmetry leaves distinct, and misses further points near the edges by about 1 meV. As a check, the sums were repeated with those further points in the interpolation, with other random shifts. That changes the given tables of Seebeck coefficients and conductivities by 1% or less, with a coefficient's size taken as at least 86 μV/K and at most 500.", "The highest power factor is sought among the dopings of 10¹⁷ to 10²¹ per cm³ that give the coefficient the carriers' own sign, and leave the Fermi level within 0.5 eV of the gap. At 600 and 900 K it is still rising at one of those limits.", "The remaining notes are on the crystal's structure and ground state.", "Another structure of this formula, a measured one (COD 9017847) in space group R-3m, lies 29 meV per atom below the crystal."]}, "run_times": {"this_property": ["r²SCAN+SOC single point with band energies, 9 runs (28 atoms, 48 k-points): from 8 s (bands at 4 k-points) to 28 s (bands at 127 k-points) on 16 vCPUs (AMD EPYC), summing to 2.6 min.", "Gaussian-process model of a hybrid's correction to the bands, 4 runs: 1 to 2 s each on 4 vCPUs (AMD EPYC), summing to 6 s.", "HSE06+SOC single point with band energies, 8 runs (28 atoms, 24 k-points, light settings): from 75 s (bands at 10 k-points) to 22 min (bands at 169 k-points) on 16 vCPUs, summing to 56 min.", "BoltzTraP2, band interpolation and Boltzmann transport, 2 runs (28 atoms, 8 bands): 33 s (512 irreducible k-points) and 34 s (476 irreducible k-points) on 4 vCPUs (AMD EPYC).", "BoltzTraP2, band interpolation and search for valleys (28 atoms, 8 bands, 476 irreducible k-points): 15 s on 4 vCPUs (AMD EPYC).", "Together these used 16 vCPU-hours."]}}